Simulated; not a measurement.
{"film": "amorphous In–Ga–Zn oxide (In:Ga:Zn = 1:3:2)", "defect": "one or two trapped holes", "series": "Trapped holes in amorphous In–Ga–Zn oxide (In:Ga:Zn = 1:3:2), from site to site", "method": "Plane-wave PAW DFT in our DFT code, at the one k-point (¼, ¼, ¼) and at the film's own fixed lattice. r²SCAN found the structures, with the middle of a smooth cutoff at 330 eV in the searches and then at 540 eV. HSE06, DD-PBE0 and HISS are single points at those structures, at 510 eV. DD-PBE0 has 1/ε∞ = 0.294 of exact exchange, by the film's calculated ε∞, and HISS is a double range-separated hybrid. An even number of electrons was relaxed without spin, and then tested for a lower magnetic state in r²SCAN, but not in the hybrids. \"HSE06, relaxed\" is no single point, but has each structure converged again in HSE06. At each charge DFT relaxed starting structures about the site. Where a first round of those gave a form of the wanted sort, with an even number of electrons, a learned potential proposed more. The lowest form of that sort was taken, which needn't be the lowest in the cell. Where hops were searched, it then settled, step by step, into any lower minimum that it reaches with its charge kept, either over less than 0.2 eV or, if that minimum is no hop away, by a way no higher than its lowest hop. The film wasn't annealed about it. No atom comes or goes, and charge 0 is the perfect film. At +2 two O are bonded, as a peroxide. The first starts lay within about 3.5 Å of the chosen O, and were followed wherever they relaxed to. At +1 one hole is trapped, within 4.2 Å of the chosen O, and may lie on other atoms. A single hole counts as trapped if two atoms have at least 0.45 of its spin in r²SCAN, by Hirshfeld's moments. r²SCAN tends to spread a hole, and to distort the film too little about it. It may find none where a hybrid would, and the hybrids' single points may bind one too weakly. That, or a missed form, would make the correlation energy U too low. So a hole was also relaxed in HSE06 directly, with the metals pushed back from one O near the defect, and the spin set there. It began from r²SCAN's lowest minimum, or from the form with no hole, and r²SCAN's starts may include its result. In \"HSE06, relaxed\", levels and comparisons between sites take the lower of the two forms, unless that hole went over 4.2 Å away. Where it's over 0.1 eV the lower, those comparisons leave out the other methods' values that involve this charge, as a film's means always do. They leave out those values in every method where HSE06's hole didn't stay at the defect, and r²SCAN's lies over 0.2 eV above one that spread or went elsewhere. A formation energy has the Fermi level at the same method's conduction edge and has Kumagai and Oba's correction for a charge's images. A level (q/q′) is the Fermi level at which those charges' lowest forms tie. Unless they say otherwise, levels are counted from the same method's conduction edge in the perfect cell, with its atoms at rest, so a positive one is in the band. The valence edge is that cell's highest filled level, and a level under it means that the holes would rather be in the band. Two charges' forms may lie at different places, and what is calculated from both then includes the energy of that move. The edges are from a 2×2×2 mesh through Γ. Electrons that spread over more than a quarter of the atoms are the band's, and give no value. Atoms' charges and spins, lengths and harmonic wavenumbers are r²SCAN's, the last with all but the defect's own atoms held. A free energy adds the ideal gases, those atoms' modes and an O₂'s spin states, less the chosen O's three modes for each O of the film that those atoms include or replace, and no other change in the film's vibrations or edges. To see whether the glass itself had relaxed, each of r²SCAN's forms was undone and relaxed, which can miss a gain. A form one hop away wasn't, and may include one. It's the end of a hop that was recorded, and others may end lower. In, Ga and Zn count as bonded to O, F or N within 2.65, 2.35 and 2.5 Å, and to Cl within 0.35 more. Two anions are bonded within 2.1 Å, or 2.3 with Cl. A metal's count of O leaves out an added O₂. Its bond to O is broken or made if it passes that length by 0.15 Å on both sides. Coordinates are in Å from the middle of the defect's anions, or from the O that has most of a lone hole, as are a form's distances to the chosen site and to other forms. The film's change leaves out any atom that is added or taken out, with its bonds.", "film's_making": "The film is modelled by 8 cubic, periodic and stoichiometric cells of 168 atoms, with no surface and no hydrogen of their own. A learned potential cooled each from a melt, at 10 K/ps from 1,900 to 700 K, at no pressure. r²SCAN relaxed the cells to zero pressure, though a cube keeps a shear stress of about 1 GPa, and aged them: it put a vacancy (neutral, and +2) or a proton at each O, or a hydride beside each metal atom, relaxed, undid that and relaxed again, and kept any form that was over 0.04 eV lower with no O–O or metal–metal bond. A wider search can still find lower ones. A sputtered or ALD film isn't made so, and its structure may differ.", "known_errors": "At 30 sites of ten such defects in three compositions, r²SCAN's search was repeated with up to twice the starts and other random shakes. Of their 55 forms, 51 kept their energy within 0.05 eV. The other four differed by 0.3 to 0.5 eV (20 to 35% of r²SCAN's mean gap), two each way, so a search can miss a lower form. In cells four times as large, relaxed again in r²SCAN at the lower cutoff and with no new search, 55 formation energies moved by 0.13 eV, and 39 levels by 0.12 (root mean squares; both about 9% of that gap). Those of charged added O, of two holes and of two trapped electrons moved by up to 0.5. One lone hole spread further there. At the same structures, 16 r²SCAN levels differed in VASP by 0.04 eV, and 47 formation energies by 0.08 (root mean squares; 3 and 6% of that gap). From each method's conduction edge, 27 two-electron levels of added O, and of N, F or Cl in an O's place, lay on average 0.60 eV higher in r²SCAN than in the RPA with G₀W₀'s edge, and 0.42 higher in HSE06 (20 and 14% of G₀W₀'s gap). DD-PBE0's and HISS's differed from the RPA's by 2 and 4% of it (root mean squares).", "lab_check": "No energy or level of this defect in an amorphous film was compared with a measurement, so those and their trends with composition are unchecked. We found no sound measured energy of a peroxide of In, Ga or Zn. In crystals, the enthalpies of making Li₂O₂, SrO₂ and BaO₂ from their metals' oxides and O₂ were compared with measured ones, at 298 K and with r²SCAN's harmonic modes. HSE06's were too high by 0.29 eV for each added O (a root mean square; 49% of their size), which misses our bar of 0.2 eV, DD-PBE0's by 49%, HISS's by 41% and r²SCAN's by 27%. HSE06's changes between metals were off by 17% of the measured changes, within our bar of 50%. In crystalline β-Ga₂O₃ a spin resonance is put down to a hole that traps itself on one O, though that is disputed. r²SCAN's search found none there, which is a miss. HSE06's direct relaxation was added after that, and so doesn't count, but traps one, with its level 0.14 eV (3% of the gap) over the valence edge. HSE06's gap of amorphous InGaZnO₄ is 21% under measured ones, and DD-PBE0's and HISS's are 8 to 9% over.", "cell": {"atoms": "In12 Ga36 Zn24 O96", "side_Å": 12.82, "film's_density_g/cm³": 5.48}, "site": "cell 1, site 90, an O that was chosen for having the largest share of its cell's highest filled level in r²SCAN", "that_O_in_the_perfect_film": {"its_metals_(and_how_many_O_each_has)": "Ga at 1.91 Å (5 O), Zn at 1.94 Å (4 O), In at 2.02 Å (5 O)", "Bader_charge_e": -1.25, "electron's_potential_energy_over_the_mean_at_O_eV": 0.77, "atoms_within_3.5_Å_of_it_xyz": "O 0.00 0.00 0.00; Ga -0.28 -0.81 -1.71; Zn 1.58 1.10 0.23; In -0.21 -1.45 1.39; O -0.43 -2.58 -0.64; O -2.60 -0.37 -0.71; O 1.63 -0.80 -2.07; O -1.06 0.70 -2.57; O 2.80 -0.47 0.59; O -0.28 0.03 3.09; O 1.62 2.10 1.87; Ga 2.75 -1.59 -0.82; Ga -3.10 -0.27 1.06; O 2.36 1.87 -1.36; Ga -2.67 1.14 -1.80; O -2.31 -1.85 1.71"}, "cell's_gap_eV": {"r²SCAN": 1.62, "HSE06": 2.77, "DD-PBE0": 3.9, "HISS": 3.68, "HSE06, relaxed": 2.83}, "calculated_static_permittivity_in_the_correction": 11.3, "charges": [{"charge": "+2", "starting_structures": "47", "it_is": "a peroxide ion", "bonds": ["O–O at 1.498 Å"], "its_anions": [{"atom": "O", "its_metals_(and_how_many_O_each_has)": "Ga at 2.08 Å (5 O), In at 2.16 Å (5 O)", "Bader_charge_e": -0.65}, {"atom": "O", "its_metals_(and_how_many_O_each_has)": "Ga at 1.96 Å (4 O), Ga at 2.05 Å (4 O), Zn at 2.45 Å (6 O)", "Bader_charge_e": -0.76}], "from_the_chosen_site_Å": 1.56, "film's_change": {"furthest_move": "O by 0.82 Å", "move_over_0.5_Å": "2 O and 1 Zn", "bonds_broken": "1 Zn–O"}, "atoms_within_3.5_Å_xyz": "O 0.74 0.07 0.13; O -0.74 -0.07 -0.13; Ga 1.26 -0.86 -1.66; Ga -1.65 -0.20 1.60; Ga -1.04 1.35 -1.57; In 1.29 -1.39 1.63; O 0.43 0.66 -2.39; O 1.14 -2.44 -0.46; O -0.78 -1.81 1.98; O -0.63 2.75 -0.48; O -1.27 1.47 2.22; Zn -2.74 -0.89 -1.28; O -3.26 -0.39 0.70; O 1.26 0.11 3.25", "its_own_atoms'_wavenumbers_cm⁻¹": [830, 563, 449, 355, 312, 223], "formation_energy_eV": {"r²SCAN": 4.06, "HSE06": 4.63, "DD-PBE0": 5.66, "HISS": 5.72, "HSE06, relaxed": 4.69}, "of_which_the_images'_correction_in_r²SCAN_eV": 0.56}, {"charge": "+1", "starting_structures": "11", "atoms_with_at_least_0.1_of_the_hole's_spin": [{"atom": "O", "its_metals_(and_how_many_O_each_has)": "Zn at 1.97 Å (4 O), Ga at 1.98 Å (5 O), In at 2.07 Å (5 O)", "Bader_charge_e": -1.06, "spin": 0.34}, {"atom": "O", "its_metals_(and_how_many_O_each_has)": "Ga at 1.87 Å (4 O), Ga at 1.90 Å (4 O), Zn at 1.98 Å (5 O)", "Bader_charge_e": -1.22, "spin": 0.17, "from_the_first_Å": 2.6}], "from_the_chosen_site_Å": 0.07, "film's_change": {"furthest_move": "O by 0.13 Å"}, "atoms_within_3.5_Å_xyz": "O 0.00 0.00 0.00; Zn 1.62 1.08 0.24; Ga -0.22 -0.90 -1.75; In -0.16 -1.50 1.42; O -2.48 -0.39 -0.65; O -0.36 -2.58 -0.63; O 1.67 -0.82 -2.01; O -0.98 0.64 -2.55; O 2.73 -0.53 0.65; O -0.23 -0.02 3.09; O 1.60 2.04 1.88; Ga -3.05 -0.31 1.13; O 2.41 1.83 -1.34; Ga -2.57 1.13 -1.78; Ga 2.80 -1.64 -0.79; O -2.25 -1.90 1.74; O -2.16 2.58 -0.73", "formation_energy_eV": {"r²SCAN": 1.8, "HSE06": 2.59, "DD-PBE0": 3.17, "HISS": 3.24, "HSE06, relaxed": 2.43}, "of_which_the_images'_correction_in_r²SCAN_eV": 0.13, "the_hole_as_it_relaxed_in_HSE06_directly,_with_that_method's_lengths_and_spins": {"atoms_with_at_least_0.1_of_the_hole's_spin": [{"atom": "O", "its_metals_(and_how_many_O_each_has)": "Zn at 2.07 Å (4 O), Ga at 2.09 Å (5 O), In at 2.12 Å (5 O)", "spin": 0.8}], "from_the_chosen_site_Å": 0.09, "from_the_other_charges'_forms_Å": {"+2": 1.6}, "film's_change": {"furthest_move": "Zn by 0.22 Å"}, "formation_energy_eV": {"HSE06, relaxed": 2.43}}}], "between_the_charges'_forms_in_r²SCAN_Å": {"+2 and +1": 1.5}, "levels_from_the_conduction_edge_eV": {"(+2/0)": {"r²SCAN": -2.03, "HSE06": -2.31, "DD-PBE0": -2.83, "HISS": -2.86, "HSE06, relaxed": -2.34}, "(+2/+1)": {"r²SCAN": -2.27, "HSE06": -2.04, "DD-PBE0": -2.49, "HISS": -2.48, "HSE06, relaxed": -2.26}, "(+1/0)": {"r²SCAN": -1.8, "HSE06": -2.59, "DD-PBE0": -3.17, "HISS": -3.24, "HSE06, relaxed": -2.43}}, "those_levels_over_the_valence_edge_eV": {"(+2/0)": {"r²SCAN": -0.41, "HSE06": 0.46, "DD-PBE0": 1.07, "HISS": 0.82, "HSE06, relaxed": 0.49}, "(+2/+1)": {"r²SCAN": -0.65, "HSE06": 0.73, "DD-PBE0": 1.41, "HISS": 1.2, "HSE06, relaxed": 0.58}, "(+1/0)": {"r²SCAN": -0.18, "HSE06": 0.19, "DD-PBE0": 0.73, "HISS": 0.44, "HSE06, relaxed": 0.41}}, "correlation_energy_U,_the_second_electron's_level_less_the_first's_eV": {"r²SCAN": 0.47, "HSE06": -0.55, "DD-PBE0": -0.67, "HISS": -0.76, "HSE06, relaxed": -0.17}, "notes": ["In r²SCAN the level (+2/0) is under the valence edge, so that charge's holes would rather be in the band.", "In r²SCAN the level (+2/+1) is under the valence edge, so that charge's holes would rather be in the band.", "In r²SCAN the level (+1/0) is under the valence edge, so that charge's holes would rather be in the band."], "note_on_the_runs": "A run of rough relaxations has up to four, with the time of all and the steps of the longest.", "run_times": ["rough r²SCAN relaxations of a search, in our DFT code, 25 runs (168 atoms): 122 to 2,015 s each on 4 vCPUs (AMD EPYC, Intel Xeon).", "relaxations with a learned potential, and not DFT (168 atoms): 5 s on one shared H100.", "r²SCAN relaxation and single point, in our DFT code, 2 runs (168 atoms): 287 to 1,196 s each on 8 vCPUs (Intel Xeon).", "single points in HSE06, DD-PBE0, HISS, with the search for lower states, in our DFT code, 2 runs (168 atoms): 39 to 104 s each on one H100.", "HSE06 relaxation and single point, in our DFT code, 3 runs (168 atoms): 31 to 60 s each on one H100.", "r²SCAN force constants by finite differences, in our DFT code, 2 runs (168 atoms): 271 to 726 s each on 8 vCPUs (Intel Xeon).", "r²SCAN relaxation and single point, in our DFT code (168 atoms): 15 s on one H200.", "rough r²SCAN relaxations of a search, in our DFT code (168 atoms): 8 s on one H200.", "single points in HSE06, DD-PBE0, HISS, with the search for lower states, in our DFT code (168 atoms): 44 s on one H200.", "HSE06 relaxation and single point, in our DFT code (168 atoms): 25 s on one H200.", "single points in r²SCAN, HSE06, DD-PBE0, HISS, with the search for lower states, in our DFT code (168 atoms): 123 s on one H200.", "single points in HSE06, with the search for lower states, in our DFT code (168 atoms): 35 s on one H200."]}